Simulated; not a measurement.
{"formula": "PdAsO4", "space_group": "Pnc2", "property": "refractive index and optical absorption", "method": {"name": "r²SCAN by independent particles, moved to HSE06's gap, without excitons, local fields, phonons or spin–orbit coupling", "program": "dft", "known_error": "Our tests don't cover a spectrum that fails its checks."}, "notes": ["The remaining notes are on the crystal's structure and ground state.", "r²SCAN can choose the wrong magnetic order, or give one to a crystal that really has none."], "caution": "Some of these results are doubtful; see the notes after them.", "structure": {"cell": {"a": 5.223, "b": 4.351, "c": 5.316}, "sites": [["Pd", "2a", 0, 0, 0], ["As", "2b", 0.5, 0, 0.2957], ["O", "4c", 0.2001, 0.2152, 0.26], ["O", "4c", 0.3594, 0.7493, 0.5354]], "relaxed_in": "r²SCAN", "starting_structure": "a calculated one from the Alexandria database"}, "values": {"refractive_index_at_589_nm": null, "onset_of_direct_absorption_at_1_per_μm_eV": null}, "ground_state": {"method": "r²SCAN", "program": "dft", "energy_above_hull_meV_per_atom": 105, "magnetic_order": "antiferromagnetic"}, "notes_on_the_results": {"notes": ["The unshifted direct gap is under 0.15 eV. The dipoles grow as one over that gap, and a shift doesn't shrink them, so the absorption near the edge can be far too high. So none of the figures in these notes is given as a value.", "Optical spectrum by independent particles, in the DFT code with r²SCAN, without excitons, local fields, phonons or spin–orbit coupling. Every transition is moved up by 1.32 eV, which makes the least direct gap 1.43 eV, as in HSE06. The band gap in HSE06 is 1.36 eV, and without phonons nothing is absorbed between the two.", "The transition across r²SCAN's least direct gap is forbidden or nearly so: its Kane energy 2|p|²/m is under 0.01 eV. No transition at that point up to 3.0 eV higher has a mean Kane energy of 1 eV.", "Averaged over polarisations, absorption reaches 1 per μm (10⁴ cm⁻¹) at 1.43 eV, which is 0.07 eV above the band gap of 1.36 eV, and 10 per μm at 1.53 eV. At 589 nm (2.10 eV) it is 16 per μm.", "The polarisations' onsets lie close together: their spread, from where one reaches 1 per μm to where all do, is 0.07 eV.", "Up to 8 eV, the mean ε₂, smoothed by 0.1 eV, has peaks of 18 at 2.4 eV, 4.5 at 3.4 eV, 5.4 at 4.4 eV and 6.4 at 5.8 eV.", "With the ions held, the mean permittivity is 9.42 in the static limit, for a long-wave index of 3.07 and a birefringence of 0.585. At 589 nm the mean refractive index is 3.65 (4.53 along a, 3.37 along b and 2.87 along c), with a birefringence of 1.657. That photon's energy lies above the direct gap, so the index there is the real part of a complex one, and can change fast with the wavelength. The mean index doesn't rise from 656 nm to 486, where it is 3.66 and 2.52, so it has no Abbe number.", "Sunlight (AM1.5G) offers 34.2 mA/cm² above the band gap of 1.36 eV, of which a film 500 nm thick on a mirror, with no reflection at its front, absorbs 31.4 by direct transitions. With only the radiative loss of a perfect absorber with that gap, the film's efficiency would be 30.8%.", "The shift exceeds the gap that it corrects, so the strength of the absorption near the edge is uncertain. In a magnet one shift for all transitions is crude, and those within an ion's own shell, which colour many such crystals, are missing.", "HSE06 can hold up moments and open a false gap in a compound of a 4d or 5d metal that is really a metal, as many ruthenates and molybdates are.", "The remaining notes are on the crystal's structure and ground state.", "Without a U, the gap in r²SCAN of a compound with moments on an open d shell can be several times too narrow."]}, "run_times": {"this_property": ["HSE06 single point with band energies (24 atoms, 32 k-points, bands at 4 k-points, spin-polarised): 44 s on 16 vCPUs (AMD EPYC).", "r²SCAN single point with independent-particle optics (24 atoms, 168 k-points, 84-point k-mesh for the optics, 193 bands, k·p interpolation between the k-points, spin-polarised): 62 s on 16 vCPUs (AMD EPYC).", "r²SCAN single point with independent-particle optics (24 atoms, 168 k-points, 1 k-point for the optics, 48 empty bands, spin-polarised): 40 s on 16 vCPUs (AMD EPYC).", "Together these used 39 vCPU-minutes."]}}